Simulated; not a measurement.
{"formula": "Na2In2Se3S", "space_group": "C2", "property": "effective masses", "method": {"name": "r²SCAN+rVV10 without spin–orbit coupling or phonons, as the bare bands' conductivity masses, averaged over each edge's carriers at 300 K", "program": "The DFT code and BoltzTraP2 26.3.1", "known_error": "In our tests against HSE06 with spin–orbit coupling, r²SCAN's mean masses were 8% off for the electrons of 12 semiconductors and 13% off for the holes of nine, which were mostly too light."}, "notes": ["A carrier's mass is the harmonic mean over directions.", "The distance to the next band is the least at one k-point, among the states within 0.1 eV of the edge.", "Spin–orbit coupling on its heavy atoms can change the masses markedly.", "The remaining notes are on the crystal's structure and ground state.", "The gap in r²SCAN+rVV10 is typically 20 to 30% too narrow, by our tests."], "values": {"electron_mass_mₑ": 0.26, "electron_masses_by_direction_mₑ": {"at 11° from a": 0.25, "across that direction": 0.26}, "electron_density_of_states_mass_mₑ": 0.25, "effective_density_of_conduction_states_at_300_K_per_cm3": 3.1e+18, "conduction_bottom_at": "Γ", "distance_to_the_next_conduction_band_eV": 1.56, "hole_mass_mₑ": 0.79, "hole_masses_by_direction_mₑ": {"at 11° from the normal to the bc plane": 0.44, "at 11° from c": 1.3, "along b": 1.3}, "hole_density_of_states_mass_mₑ": 0.83, "effective_density_of_valence_states_at_300_K_per_cm3": 1.9e+19, "valence_top_at": "Γ", "distance_to_the_next_valence_band_eV": 0.36}, "structure": {"cell": {"a": 11.921, "b": 6.788, "c": 6.721, "beta": 123.3}, "sites": [["Na", "4c", 0.1143, 0, 0.8552], ["In", "4c", 0.1234, 0.5148, 0.3775], ["Se", "2a", 0, 0.2973, 0], ["Se", "4c", 0.2501, 0.2641, 0.7202], ["S", "2b", 0, 0.7199, 0.5]], "relaxed_in": "r²SCAN+rVV10", "starting_structure": "a calculated one from the Open Quantum Materials Database"}, "ground_state": {"method": "r²SCAN+rVV10", "program": "dft", "energy_above_hull_meV_per_atom": 49, "magnetic_order": "none"}, "run_times": {"this_property": ["r²SCAN+rVV10 single point with band energies (8 atoms, 48 k-points, bands at 68 k-points): 14 s on 4 vCPUs (AMD EPYC).", "r²SCAN+rVV10 single point with band energies, 5 runs (8 atoms, 48 k-points): from 8 s (bands at 143 k-points) to 48 s (bands at 230 k-points) on 16 vCPUs, summing to 2.3 min.", "BoltzTraP2, band interpolation and Boltzmann transport (8 atoms, 4 bands, 674 irreducible k-points): 28 s on 4 vCPUs (AMD EPYC).", "Together these used 39 vCPU-minutes."]}}